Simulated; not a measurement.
{"material": "amorphous Si₅₉Al₂₅La₁₆ oxynitride with 27% N", "nominal_atomic_percent": {"Al": 9.68, "La": 6.2, "N": 16.54, "O": 44.72, "Si": 22.85}, "how_its_cells_were_made": "The learned potential PET-MAD-S 1.6 cooled 6 melts of about 100 atoms (starting temperature 3700 to 4300 K) at 82 to 94 K/ps, with its pressure corrected to DFT's, to 45% of their starting temperature, and then to 300 K in a few ps. VASP, in r²SCAN+rVV10 without spin, then relaxed each glass's atoms and volume at 0 K. Springs kept the hot anions from pairing. So fast a quench leaves more disorder than a real glass has, and the composition may really crystallise or unmix.", "cell": "Number 6 of 6. One cell's values scatter about the glass's.", "atoms_in_the_cell": {"Al": 10, "La": 6, "N": 16, "O": 44, "Si": 22}, "structure": {"method": "A learned potential's quench, last relaxed in r²SCAN+rVV10 by our DFT code.", "cubic_cell_side_angstrom": 10.739, "positions_angstrom": {"Al": [[2.01, 0.65, 7.38], [7.95, 9.98, 4.9], [3.03, 8.59, 8.37], [6.94, 0.18, 2.01], [6.9, 8.79, 10.71], [5.12, 7.21, 5.97], [0.81, 5.99, 2.37], [3.67, 2.6, 8.94], [9.93, 1.78, 5.83], [9.51, 4.29, 0.51]], "La": [[0.26, 8.63, 5.7], [6.44, 3.83, 9.76], [4.24, 6.48, 0.83], [5.07, 0.19, 6.74], [3.79, 3.93, 5.97], [1.69, 2.69, 1.71]], "N": [[8.5, 5.64, 5.13], [9.46, 0.25, 4.88], [4.77, 8.91, 5.25], [8.8, 7.08, 2.56], [0.67, 7.61, 1.41], [0.32, 9.4, 10.07], [8.79, 8.36, 0.35], [0.68, 1.22, 3.29], [2.14, 8.17, 4.5], [8.69, 0.88, 2.23], [8.9, 1.73, 7.45], [2.65, 9.74, 6.87], [6.5, 6.46, 7.0], [4.37, 7.87, 2.76], [6.71, 9.85, 3.47], [6.21, 10.36, 0.44]], "O": [[0.32, 4.69, 1.26], [10.16, 9.51, 2.78], [10.2, 3.52, 5.49], [2.57, 5.94, 2.71], [8.82, 10.03, 8.84], [8.39, 4.45, 7.69], [0.18, 3.24, 8.17], [7.86, 2.65, 4.15], [6.51, 7.37, 1.01], [4.42, 7.59, 7.73], [8.96, 3.26, 9.88], [9.74, 7.55, 8.53], [6.51, 2.07, 1.96], [4.39, 10.05, 9.01], [5.5, 3.79, 3.59], [6.61, 0.77, 8.71], [2.08, 10.17, 0.73], [4.89, 3.65, 8.24], [5.26, 4.29, 1.04], [2.35, 3.49, 9.77], [8.36, 5.6, 0.13], [1.49, 7.67, 7.8], [8.73, 8.33, 4.98], [10.64, 6.07, 6.59], [2.46, 2.79, 4.46], [3.98, 6.23, 5.02], [2.25, 4.67, 7.41], [5.5, 6.0, 9.61], [4.69, 1.73, 10.09], [0.57, 5.52, 9.23], [6.5, 7.25, 4.25], [2.74, 7.97, 10.16], [1.67, 0.7, 9.04], [0.32, 1.44, 0.39], [0.21, 5.76, 4.02], [6.49, 4.08, 5.94], [2.94, 0.16, 4.59], [8.64, 3.71, 1.88], [5.51, 1.86, 5.3], [3.86, 2.23, 2.05], [0.95, 1.19, 6.04], [7.42, 10.3, 6.59], [3.32, 1.81, 7.38], [6.66, 8.28, 9.09]], "Si": [[10.15, 5.11, 5.26], [8.1, 2.4, 2.54], [3.09, 9.38, 5.24], [8.14, 7.03, 4.19], [1.4, 4.21, 8.65], [9.31, 3.15, 8.29], [3.23, 7.06, 3.76], [9.89, 8.28, 1.81], [8.04, 6.85, 1.04], [9.98, 0.36, 3.24], [1.54, 8.65, 0.33], [9.59, 8.81, 9.57], [5.16, 3.1, 2.14], [6.41, 3.03, 4.73], [5.57, 8.61, 3.71], [5.85, 7.05, 8.45], [5.38, 0.27, 9.88], [7.52, 5.22, 6.49], [8.01, 0.35, 7.91], [0.3, 6.64, 8.08], [1.79, 1.35, 4.53], [1.01, 0.21, 10.42]]}}, "density": {"method": "The volume that VASP's r²SCAN+rVV10 gave after the learned potential's quench.", "known_error": "It was 4% from the measured density (root mean square) in 45 oxide glasses and dense films.", "g_per_cm3": 3.55}, "thermal_conductivity": {"method": "Calculated by the harmonic theory of Allen and Feldman, in r²SCAN+rVV10 without spin, by our plane-wave PAW DFT code. That relaxed the cell's atoms again at its volume, to 0.003 eV/Å, and found its force constants by perturbation theory, at 500 eV and Γ. They were interpolated to 4×4×4 wavevectors, with the long-ranged forces of the Born charges. A mode's diffusivity sums its couplings to the others by the heat flux, and we gave that sum's delta function a Gaussian's standard deviation of 1.5 meV, which is four spacings of the lower half of the modes. The modes have Bose–Einstein statistics, and the structure is frozen at every temperature. Anharmonicity, the long free paths of sound waves, any electrons' heat and a film's interfaces are left out.", "known_error": "It usually reads low, and it failed its check on films. For about 55 bulk oxide glasses at room temperature, it gave a median 0.8 of the measured value, and 0.65 to 1.1 for eight in ten. About a quarter of those were measured as diffusivities, which we multiplied by our own heat capacities. For 19 oxide and nitride films the median was 0.8 too, but that range was 0.5 to 1.6, and it predicted the changes between one laboratory's films no better than assuming none. In–Zn and In–Ga–Zn oxides read 0.45 to 0.75, and no oxide of Hf or Zr could be checked. Other temperatures are nearly unchecked, and the cold values can be much lower still, as Si₃N₄'s was at 100 K.", "at_300_k_w_per_m_k": 0.883, "along_x_y_and_z_at_300_k_w_per_m_k": [0.862, 0.866, 0.92], "by_temperature_w_per_m_k": {"100 K": 0.381, "150 K": 0.57, "200 K": 0.708, "250 K": 0.808, "300 K": 0.883, "400 K": 0.981, "500 K": 1.04, "600 K": 1.08}}, "dielectric_response": {"method": "Perturbation theory in r²SCAN+rVV10 by our DFT code, on a shifted 2×2×2 mesh, with the ions' part from the harmonic modes at Γ. One soft mode can dominate that part in a cell.", "known_error": "These weren't themselves checked against measurements. In 356 oxide cells both constants were a median 2% above those of a method in VASP, whose static constant erred by about 25% against measured oxides. That one was 1.6 to 1.8 times too high for five of nine films with much La or Zr, and only 0.4 to 0.6 of the four highest measured constants, those of Nb₂O₅, SrTa₂O₆, LaLuO₃ and a bismuth borate.", "electronic_dielectric_constant": 3.18, "static_dielectric_constant": 8.86, "mean_born_charges_e": {"Al": 2.76, "La": 3.98, "N": -2.27, "O": -1.95, "Si": 3.2}}, "run_times": ["r²SCAN+rVV10 relaxation, perturbation theory with a field and Allen–Feldman sums in our DFT code (98 atoms): 384 s on 16 vCPUs (AMD EPYC)."]}